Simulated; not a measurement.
{"formula": "Rb3NaCr2Cl9", "space_group": "P-3m1", "property": "effective masses", "method": {"name": "r²SCAN+U+rVV10 without spin–orbit coupling or phonons, as the bare bands' conductivity masses, averaged over each edge's carriers at 300 K", "program": "The DFT code and BoltzTraP2 26.3.1", "known_error": "We have no test on magnets, whose masses depend strongly on the functional and the U."}, "notes": ["A carrier's mass is the harmonic mean over directions.", "The distance to the next band is the least at one k-point, among the states within 0.1 eV of the edge.", "The masses are averaged over magnetic domains.", "A density-of-states mass is that of one band with both spins which would hold as many carriers.", "The moments are held in their order, which a real crystal may have lost at 300 K. Another order, even of nearly the same energy, can halve or double a heavy mass.", "These masses can depend strongly on the U, and with the same U two codes differed by a quarter in one of our tests. Real carriers in such a crystal may hop as small polarons, which are left out.", "The remaining notes are on the crystal's structure and ground state.", "In our tests on five chlorides and bromides, the gap in r²SCAN with a U was up to 1.5 eV too narrow.", "r²SCAN+U+rVV10 can choose the wrong magnetic order, or give one to a crystal that really has none."], "caution": "Some of these results are doubtful; see the notes after them.", "structure": {"cell": {"a": 7.051, "c": 8.712}, "sites": [["Rb", "1a", 0, 0, 0], ["Rb", "2d", "1/3", "2/3", 0.3419], ["Na", "1b", 0, 0, 0.5], ["Cr", "2d", "1/3", "2/3", 0.8368], ["Cl", "3e", 0.5, 0, 0], ["Cl", "6i", 0.1737, 0.8263, 0.683]], "relaxed_in": "r²SCAN+U+rVV10 (U = 1 eV on Cr)", "starting_structure": "a calculated one from the Alexandria database"}, "values": {"electron_mass_mₑ": 0.88, "electron_masses_by_direction_mₑ": {"in the ab plane": 0.77, "along c": 1.2}, "electron_density_of_states_mass_mₑ": 0.76, "effective_density_of_conduction_states_at_300_K_per_cm3": 1.7e+19, "conduction_bottom_at": "L", "distance_to_the_next_conduction_band_of_its_spin_eV": 0.15, "distance_to_the_conduction_bottom_of_the_other_spin_eV": 2.19, "hole_mass_mₑ": 2.0, "hole_masses_by_direction_mₑ": {"in the ab plane": 1.9, "along c": 2.2}, "hole_density_of_states_mass_mₑ": 1.7, "effective_density_of_valence_states_at_300_K_per_cm3": 5.5e+19, "valence_top_at": "L", "distance_to_the_next_valence_band_of_its_spin_eV": 1.58, "distance_to_the_valence_top_of_the_other_spin_eV": 2.0}, "ground_state": {"method": "r²SCAN+U+rVV10", "program": "dft", "energy_above_hull_meV_per_atom": 18, "magnetic_order": "ferromagnetic", "kind_of_order_is_decided_in_this_method": false}, "notes_on_the_results": {"notes": ["The gap of these bands, 0.27 eV, is well under HSE06's, 0.50, but HSE06 can overstate the gaps of such compounds, so either may be the nearer.", "The real crystal may be a metal, without these band edges.", "The remaining notes are on the crystal's structure and ground state.", "The magnetic order is undecided, since the lowest states are too close to rank with confidence.", "In its magnetic order, a distortion strains the crystal by up to 1.1% and shifts atoms by up to 0.04 Å, which is averaged out in the structure that is given."]}, "run_times": {"this_property": ["r²SCAN+U+rVV10 single point with band energies, 6 runs (15 atoms, 120 k-points, spin-polarised): from 27 s (bands at 46 k-points) to 97 s (bands at 282 k-points) on 16 vCPUs (Intel Xeon), summing to 6.8 min.", "BoltzTraP2, band interpolation and Boltzmann transport (15 atoms, 3 bands, 717 irreducible k-points): 23 s on 4 vCPUs (AMD EPYC).", "Together these used 1.9 vCPU-hours."]}}